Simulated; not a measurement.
{"formula": "K2InGa3I6", "space_group": "C2/m", "property": "electric field gradients and quadrupole couplings", "method": {"name": "r²SCAN+rVV10", "program": "dft", "known_error": "In our tests on 74 crystals, 83 quadrupole couplings of various elements lay typically 10% from the measured ones, and within 25% four times in five, though small ones can be far off."}, "notes": ["The gradients are for atoms at rest. Vzz is the tensor's principal value of largest size. A coupling is the size of eQVzz/h, for the isotope's tabulated quadrupole moment Q (Stone, IAEA, INDC(NDS)-0833, 2021). A site's number counts its element's sites in the structure's order.", "Spin–orbit coupling is left out, which can move the gradients at and beside In and I. In our tests it moved some heavy elements' by next to nothing, and Bi's in Bi₂Se₃ by over half.", "The remaining notes are on the crystal's structure and ground state.", "The gap of a halide in r²SCAN+rVV10 is typically 25 to 35% too narrow, by our tests."], "caution": "Some of these results are doubtful; see the notes after them.", "structure": {"cell": {"a": 20.865, "b": 4.754, "c": 9.584, "beta": 103.91}, "sites": [["K", "4i", 0.3344, 0, 0.6675], ["In", "2a", 0, 0, 0], ["Ga", "2c", 0, 0, 0.5], ["Ga", "4i", 0.3319, 0, 0.1661], ["I", "4i", 0.1633, 0, 0.5935], ["I", "4i", 0.1703, 0, 0.074], ["I", "4i", 0.4958, 0, 0.2589]], "relaxed_in": "r²SCAN+rVV10", "starting_structure": "a calculated one from the Alexandria database"}, "values": {"sites": {"K": {"Vzz_1e21_V_per_m2": -0.38, "asymmetry": 0.11, "isotope": "39K", "quadrupole_coupling_size_MHz": 0.547, "highest_NQR_line_MHz": 0.274}, "In": {"Vzz_1e21_V_per_m2": -0.72, "asymmetry": 0.16, "isotope": "115In", "quadrupole_coupling_size_MHz": 13.5, "highest_NQR_line_MHz": 2.24}, "Ga1": {"Vzz_1e21_V_per_m2": 0.65, "asymmetry": 0.3, "isotope": "69Ga", "quadrupole_coupling_size_MHz": 2.69, "highest_NQR_line_MHz": 1.37}, "Ga2": {"Vzz_1e21_V_per_m2": -0.35, "asymmetry": 0.91, "isotope": "69Ga", "quadrupole_coupling_size_MHz": 1.46, "highest_NQR_line_MHz": 0.826}, "I1": {"Vzz_1e21_V_per_m2": 0.31, "asymmetry": 0.69, "Vzz_axis": "along c", "isotope": "127I", "quadrupole_coupling_size_MHz": 5.11, "highest_NQR_line_MHz": 1.42}, "I2": {"Vzz_1e21_V_per_m2": 6.8, "asymmetry": 0.07, "Vzz_axis": "along its bonds to Ga and In", "isotope": "127I", "quadrupole_coupling_size_MHz": 113, "highest_NQR_line_MHz": 33.9}, "I3": {"Vzz_1e21_V_per_m2": -6.54, "asymmetry": 0.03, "Vzz_axis": "along its bonds to Ga and K", "isotope": "127I", "quadrupole_coupling_size_MHz": 109, "highest_NQR_line_MHz": 32.6}}}, "ground_state": {"method": "r²SCAN+rVV10", "program": "dft", "energy_above_hull_meV_per_atom": 116, "magnetic_order": "none"}, "notes_on_the_results": {"notes": ["By Löwdin's projections, I1's p orbital along the axis of Vzz holds 1.81 electrons, and the two across it 1.81 each on average; I2's p orbital along the axis of Vzz holds 1.72 electrons, and the two across it 1.81 each on average; I3's p orbital along the axis of Vzz holds 1.81 electrons, and the two across it 1.72 each on average. These counts move charge from anions to cations, so they compare only between sites with like neighbours, and to about 0.03 electron. In our tests an imbalance of under 0.2 electron followed the gradient poorly.", "Where the asymmetry is near 1, Vzz's sign and axis say little."]}, "run_times": {"this_property": ["r²SCAN+rVV10 single point with electric field gradients (12 atoms, 96 k-points): 13 s on 16 vCPUs (Intel Xeon).", "r²SCAN+rVV10 single point (12 atoms, 96 k-points): 19 s on 16 vCPUs (Intel Xeon).", "Together these used 8.5 vCPU-minutes."]}}